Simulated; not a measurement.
{"formula": "TaSiAs", "space_group": "P4/nmm", "property": "Seebeck coefficient against doping and temperature", "of": {"carriers": "holes"}, "method": {"name": "Boltzmann equation at a constant relaxation time, on r²SCAN's bands with spin–orbit coupling", "program": "The DFT code and BoltzTraP2 26.3.1", "known_error": "In our tests on six undoped semimetals at 300 K, it had the wrong sign in four, and missed the measured coefficients by 9 to 177 μV/K. In later tests with the DFT code on ScAs and WSi₂, whose bands overlap by over 1 eV, it had the right signs, and missed their small coefficients by up to 7 μV/K. Our only test on a doped crystal whose bands overlap by over 0.1 eV in r²SCAN was Cu₃SbSe₄, which is really a semiconductor, and there it missed measured coefficients by up to 340 μV/K."}, "notes": ["BoltzTraP2 interpolated the bands from 682 k-points that symmetry leaves distinct, and misses further points near the edges by about 6 meV.", "Each mass is that of one parabolic band with as many holes and the same conductivity or Seebeck coefficient. Those are of the holes alone, and count the undoped crystal's own among them.", "The values without an axis are for grains of all orientations side by side.", "While one sign of carrier conducts, the coefficient depends on how the relaxation time changes with energy, and not on its length. The second set of values has scattering in proportion to the density of states, which in doped crystals missed measurements by more, nearly always falling short, and sometimes had the wrong sign. Among undoped semimetals it had the measured sign in CoSi, NbP, NbAs, TaAs and ScAs, but on r²SCAN's bands not in Fe₂VAl.", "Doping only moves the Fermi level in the static crystal's bands, which is crude at 10²¹ per cm³. Phonon drag and polarons are left out, and whether the crystal can be so doped or so heated isn't calculated."], "caution": "Some of these results are doubtful; see the notes after them.", "values": {"net_doping_per_cm3": [1e+18, 1e+19, 1e+20, 1e+21], "seebeck_coefficient_microvolt_per_K": {"300 K": [4, 4, 6, 15], "600 K": [0, 0, 2, 16], "900 K": [0, 0, 1, 13]}, "seebeck_coefficient_with_scattering_by_density_of_states_microvolt_per_K": {"300 K": [-3, -3, 0, 16], "600 K": [-4, -4, -2, 14], "900 K": [-2, -2, 0, 15]}, "seebeck_coefficient_by_axis_microvolt_per_K": {"a": {"300 K": [17, 17, 20, 25], "600 K": [14, 14, 17, 32], "900 K": [14, 14, 16, 30]}, "c": {"300 K": [-18, -18, -18, -12], "600 K": [-28, -28, -28, -24], "900 K": [-29, -29, -30, -31]}}, "conductivity_over_relaxation_time_1e18_per_ohm_m_s": {"300 K": [100, 100, 100, 110], "600 K": [110, 110, 110, 120], "900 K": [120, 120, 120, 120]}, "conductivity_over_relaxation_time_by_axis_1e18_per_ohm_m_s": {"a": {"300 K": [96, 96, 98, 120], "600 K": [110, 110, 110, 130], "900 K": [120, 120, 120, 130]}, "c": {"300 K": [110, 110, 110, 97], "600 K": [120, 120, 110, 100], "900 K": [120, 120, 120, 110]}}, "undoped_seebeck_coefficient_microvolt_per_K": {"300 K": 4, "600 K": 0, "900 K": 0}, "undoped_seebeck_coefficient_with_scattering_by_density_of_states_microvolt_per_K": {"300 K": -3, "600 K": -4, "900 K": -2}, "undoped_seebeck_coefficient_by_axis_microvolt_per_K": {"a": {"300 K": 17, "600 K": 14, "900 K": 14}, "c": {"300 K": -18, "600 K": -28, "900 K": -29}}, "undoped_conductivity_over_relaxation_time_1e18_per_ohm_m_s": {"300 K": 100, "600 K": 110, "900 K": 120}, "undoped_conductivity_over_relaxation_time_by_axis_1e18_per_ohm_m_s": {"a": {"300 K": 96, "600 K": 110, "900 K": 120}, "c": {"300 K": 110, "600 K": 120, "900 K": 120}}, "undoped_carriers_of_each_sign_per_cm3": {"300 K": 6e+20, "600 K": 7.7e+20, "900 K": 9.8e+20}, "fermi_level_below_the_valence_band_top_eV": {"300 K": [0.43, 0.43, 0.43, 0.49], "600 K": [0.43, 0.43, 0.43, 0.49], "900 K": [0.42, 0.42, 0.43, 0.49]}, "conductivity_mass_in_electron_masses": {"300 K": [0.44, 0.44, 0.44, 0.47], "600 K": [0.48, 0.48, 0.48, 0.52], "900 K": [0.53, 0.53, 0.54, 0.58]}, "seebeck_mass_in_electron_masses": {"300 K": [2.4, 2.4, 2.4, 2.1], "600 K": [2.0, 2.0, 2.0, 1.9], "900 K": [1.7, 1.7, 1.7, 1.6]}, "highest_power_factor_over_relaxation_time_1e10_W_per_m_K2_s": {"300 K": 2.4, "600 K": 3.0, "900 K": 2.1}, "doping_at_that_power_factor_per_cm3": {"300 K": 1e+21, "600 K": 1e+21, "900 K": 1e+21}, "seebeck_coefficient_at_that_power_factor_microvolt_per_K": {"300 K": 15, "600 K": 16, "900 K": 13}, "overlap_of_these_bands_eV": 0.74}, "structure": {"origin_choice": 2, "cell": {"a": 3.502, "c": 7.869}, "sites": [["Ta", "2c", 0.25, 0.25, 0.2546], ["Si", "2a", 0.75, 0.25, 0], ["As", "2c", 0.25, 0.25, 0.6126]], "relaxed_in": "r²SCAN", "starting_structure": "a measured one from the Crystallography Open Database"}, "ground_state": {"method": "r²SCAN", "program": "dft", "energy_above_hull_meV_per_atom": 0, "magnetic_order": "none"}, "notes_on_the_results": {"notes": ["The undoped crystal's own electrons and holes change the coefficient by 10 μV/K or more up to 10²¹ per cm³ at 300 K, up to 10²¹ at 600 K and up to 10²¹ at 900 K, and the second set's often at heavier doping and lower temperature too. Those values hang on the overlap, and on giving electrons and holes the same relaxation time. r²SCAN can close a real gap. HSE06 gives these bands no gap.", "The bands have an overlap of 0.74 eV, against an overlap of 0.62 eV without spin–orbit coupling. A narrow gap or an overlap can change much with the method, and these results with it.", "Within 0.3 eV of their top, the valence bands have maxima at Z (one valley). Valleys with a barrier of under 15 meV between them count as one.", "If the real crystal has a gap, even HSE06 may leave it too narrow or closed, since the structure was relaxed without one, which can move the bonds that set it.", "The undoped values hang on the overlap, and the coefficient above all on the assumption that electrons and holes have the same relaxation time. At 300 K the two sets disagree even in its sign, so the bands alone don't settle it.", "The highest power factor is sought among the dopings of 10¹⁷ to 10²¹ per cm³ that give the coefficient the carriers' own sign, and leave the Fermi level within 0.5 eV of the overlap. At 300, 600 and 900 K it is still rising at one of those limits. At 300, 600 and 900 K its coefficient is under 100 μV/K in size, so the carriers' own conduction of heat would leave a poor thermoelectric."]}, "run_times": {"this_property": ["r²SCAN+SOC single point with band energies, 4 runs (6 atoms, 576 k-points): from 10 s (bands at 50 k-points) to 21 s (bands at 268 k-points) on 16 vCPUs (AMD EPYC), summing to 67 s.", "BoltzTraP2, band interpolation and Boltzmann transport (6 atoms, 7 bands, 682 irreducible k-points): 28 s on 4 vCPUs (AMD EPYC).", "BoltzTraP2, band interpolation and search for valleys (6 atoms, 7 bands, 682 irreducible k-points): 23 s on 4 vCPUs (AMD EPYC).", "Together these used 21 vCPU-minutes."]}}